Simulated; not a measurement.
{"formula": "Tl3U3HfS8", "space_group": "R-3m", "property": "band gap", "method": {"name": "HSE06, without phonons or spin–orbit coupling", "program": "dft", "known_error": "In our tests HSE06 left no gap in two magnets that are measured to have one of about 1 eV or more."}, "notes": ["The calculation keeps the crystal's symmetry, so it could miss a gap that needs orbitals or charges to order, or atoms to pair.", "The remaining notes are on the crystal's structure and ground state.", "A partly filled 5f shell has several states in r²SCAN, and a calculation can end in one that is up to 0.1 eV per atom above the lowest, with another gap and another ranking of the magnetic orders.", "The ground state's moments on uranium are the spins alone, without the orbital moments that spin–orbit coupling brings. The real moments on uranium, and their order, may be quite different, or they may vanish.", "r²SCAN puts the filled 5f levels of uranium too high and the empty ones too low, which can close a gap.", "r²SCAN+rVV10 can give a metal moments that are too large, or that the real one lacks, and can choose the wrong order."], "caution": "Some of these results are doubtful; see the notes after them.", "structure": {"cell": {"a": 7.897, "c": 22.773}, "sites": [["Tl", "9d", 0.5, 0, 0.5], ["U", "9e", 0.5, 0, 0], ["Hf", "3a", 0, 0, 0], ["S", "6c", 0, 0, 0.2638], ["S", "18h", 0.1546, 0.8454, 0.065]], "relaxed_in": "r²SCAN+rVV10", "starting_structure": "a calculated one from the Alexandria database"}, "values": {"band_gap_eV": 0.0}, "ground_state": {"method": "r²SCAN+rVV10", "program": "dft", "energy_above_hull_meV_per_atom": 63, "band_gap_eV": 0.0, "band_gap_with_spin_orbit_eV": 0.0, "magnetic_order": "antiferromagnetic", "kind_of_order_is_decided_in_this_method": false}, "notes_on_the_results": {"notes": ["The bands touch, cross or nearly do, so any gap is under 0.05 eV.", "The band edges aren't followed once the gap has closed, so how far the bands overlap or have crossed is unknown.", "HSE06's state is the lower of two that were found with the d or f orbitals filled differently, by 1 meV per atom.", "The remaining notes are on the crystal's structure and ground state.", "The magnetic order is undecided, since the lowest states are too close to rank with confidence.", "The ground state's bands, in r²SCAN+rVV10, touch or overlap only slightly, and that functional can close a real gap.", "Spin–orbit coupling takes the ground state's density of states at the Fermi level from 0.17 to 0.21 per eV per atom."]}, "run_times": {"this_property": ["HSE06 single point with band energies, 2 runs (30 atoms, 25 k-points, bands at 4 k-points, spin-polarised): 22 to 48 min each on 32 vCPUs (Intel Xeon).", "PBEsol+U single point, 3 runs (30 atoms, 4 k-points, spin-polarised): 63 s to 1.9 min each on 4 vCPUs (Intel Xeon), summing to 4.4 min.", "PBEsol+U search for the lowest filling of the orbitals (30 atoms, 4 k-points, spin-polarised, light settings): 2.9 min on 4 vCPUs (Intel Xeon).", "HSE06 single point with band energies, with its SCF unconverged, 4 runs (30 atoms, 25 k-points, bands at 4 k-points, spin-polarised): 7.5 to 17 min each on 32 vCPUs (Intel Xeon), summing to 47 min.", "Together these used 63 vCPU-hours."]}}